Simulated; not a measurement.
{"formula": "LiPuAs2", "space_group": "Pm", "property": "plasma frequency and Fermi velocity", "method": {"name": "r²SCAN", "program": "The DFT code and BoltzTraP2 26.3.1", "known_error": "In our tests on 28 metals, its plasma frequencies missed the measured ones by 13% in the median and were mostly too high, most of all in the magnets Fe and FeSn, at 1.7 and 2.6 times the measured."}, "notes": ["BoltzTraP2 interpolated the bands from 1254 irreducible k-points. The sums over the Fermi surface are at 300 K, without spin–orbit coupling. The plasma frequency is Drude's, unscreened. All electrons are taken to have one mean free path λ, which isn't calculated. Correlations that make electrons heavier are left out.", "In reality an actinide's 5f bands are much changed by spin–orbit coupling and by correlation, which are left out, so these figures are only a rough guide wherever those bands reach the Fermi level.", "These are the figures of the magnetic order that is given, and can change much with that order.", "The remaining notes are on the crystal's structure and ground state.", "A partly filled 5f shell has several states in r²SCAN, and a calculation can end in one that is up to 0.1 eV per atom above the lowest, with another gap and another ranking of the magnetic orders. In our tests, r²SCAN's volumes for metals with moments on plutonium ran from 6% too small to 10% too large. An order of the 5f electrons can distort a crystal far more here than it really does: in our tests it strained a cubic one by 3.5%.", "The ground state's moments on plutonium are the spins alone, without the orbital moments that spin–orbit coupling brings. The real moments on plutonium, and their order, may be quite different, and in many such metals they vanish.", "DFT can miss strong correlation in the 5f bands of plutonium, so the real states at the Fermi level may be quite different.", "r²SCAN can give a metal moments that are too large, or that the real one lacks, and can choose the wrong order."], "caution": "Some of these results are doubtful; see the notes after them.", "structure": {"cell": {"a": 7.91, "b": 3.943, "c": 10.466, "beta": 90.74}, "sites": [["Li", "1a", 0, 0, 0], ["Li", "1a", 0.4985, 0, 0.0006], ["Li", "1b", 0.2486, 0.5, 0.9994], ["Li", "1b", 0.7491, 0.5, 0.0008], ["Pu", "1a", 0.2554, 0, 0.2717], ["Pu", "1a", 0.7552, 0, 0.272], ["Pu", "1b", 0.4969, 0.5, 0.7287], ["Pu", "1b", 0.9948, 0.5, 0.7279], ["As", "1a", 0.0193, 0, 0.4978], ["As", "1a", 0.2463, 0, 0.8366], ["As", "1a", 0.5181, 0, 0.4986], ["As", "1a", 0.7454, 0, 0.8386], ["As", "1b", 0.0014, 0.5, 0.1638], ["As", "1b", 0.2309, 0.5, 0.5018], ["As", "1b", 0.5012, 0.5, 0.1633], ["As", "1b", 0.7303, 0.5, 0.502]], "relaxed_in": "r²SCAN", "starting_structure": "a calculated one from the Alexandria database"}, "values": {"plasma_frequency_eV": 0.75, "rms_fermi_velocity_1e5_m_per_s": 2.12, "resistivity_times_mean_free_path_1e-16_ohm_m2": 216, "lowest_plasma_frequency_eV": 0.27, "highest_plasma_frequency_eV": 1.15, "resistivity_times_mean_free_path_along_best_axis_1e-16_ohm_m2": 98.3, "resistivity_times_mean_free_path_along_worst_axis_1e-16_ohm_m2": null, "spin_polarisation_of_current_percent": 1}, "ground_state": {"method": "r²SCAN", "program": "dft", "energy_above_hull_meV_per_atom": 0, "magnetic_order": "ferrimagnetic", "kind_of_order_is_decided_in_this_method": false}, "notes_on_the_results": {"notes": ["The plasma frequency is 1.15 eV along b, 0.54 at 12° from the normal to the bc plane and 0.27 at 12° from c, with a root mean square of 0.75.", "The resistivity times λ is 98.3 × 10⁻¹⁶ Ω m² along b, 361 at 17° from the normal to the bc plane and 1000 at 17° from c, with a harmonic mean of 216. A product of over 999 isn't given as a value, since it is only rough, and the k-mesh's noise can make it far too low.", "The mean plasma frequency is 0.53 eV for the spin of the positive moments and 0.53 eV for the spin of the negative moments, which add in squares. In these sums the two spins have 0.05 and 0.05 states per eV and atom, with root-mean-square velocities of 2.13 and 2.10 × 10⁵ m/s. With one relaxation time, the current's spin polarisation is 1%, in favour of the spin of the negative moments.", "In this method it has few carriers, whose number rests on a slight overlap of the bands, so these figures are only rough.", "The remaining notes are on the crystal's structure and ground state.", "The crystal's structure is within 0.1 Å of space group P2_1/m.", "The crystal's relaxation began in space group P4/nmm with 8 atoms in the primitive cell, and didn't keep that symmetry.", "The magnetic order is undecided, since the lowest states are too close to rank with confidence. Its opposed Pu moments are equal, as in an antiferromagnet, and it counts as ferrimagnetic only because no symmetry relates their sites.", "Against the structure on which the magnetic orders were first compared, the lowest one's relaxation strains the crystal by up to 1.7% and shifts atoms by up to 0.16 Å.", "The ground state's bands, in r²SCAN, touch or overlap only slightly, and that functional can close a real gap.", "Spin–orbit coupling takes the ground state's density of states at the Fermi level from 0.13 to 0.39 per eV per atom."]}, "run_times": {"this_property": ["r²SCAN single point with band energies, 9 runs (16 atoms, 280 k-points, spin-polarised): from 8.7 min (bands at 70 k-points) to 25 min (bands at 418 k-points) on 16 vCPUs (Intel Xeon), summing to 2.2 h.", "BoltzTraP2, band interpolation and Boltzmann transport, 4 runs (16 atoms): from 3 s (17 bands, 70 irreducible k-points) to 13 s (18 bands, 1,254 irreducible k-points) on 4 vCPUs, summing to 24 s.", "Together these used 35 vCPU-hours."]}}